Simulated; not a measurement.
{"formula": "MgInAlS4", "space_group": "I-4", "property": "elastic stiffness", "method": {"name": "r²SCAN, from the stresses under strains of about 1% with the atoms relaxed, at 0 K", "program": "dft", "known_error": "In our tests of r²SCAN on semiconductors and insulators without moments, the bulk modulus was typically 6% from the measured one (167 crystals), and the shear modulus 4%, mostly too high (57)."}, "notes": ["The constants are the independent ones, in Voigt's notation, with x along a and y in the plane of a and b.", "The first three moduli are a polycrystal's, as Hill's means of Reuss's and Voigt's bounds, and they give the sound speeds and the Debye temperature. The hydrostatic bulk modulus is a single crystal's, in the limit of zero pressure. The minimum conductivity is Cahill's estimate of what vibrations alone would carry in the same solid fully disordered, at high temperature, and isn't the crystal's.", "An elastically stable crystal can still have unstable vibrations.", "The remaining notes are on the crystal's structure and ground state.", "The gap in r²SCAN is typically 20 to 30% too narrow, by our tests."], "values": {"bulk_modulus_GPa": 38.8, "shear_modulus_GPa": 19.1, "young_modulus_GPa": 49.3, "poisson_ratio": 0.29, "elastically_stable": true, "elastic_constants_GPa": {"C11": 54.4, "C12": 26.3, "C13": 34.2, "C33": 52.0, "C44": 30.7, "C66": 25.1, "C16": 0.9}, "density_g_per_cm3": 2.9, "hydrostatic_bulk_modulus_GPa": 38.8, "bulk_modulus_bounds_GPa": [38.8, 38.9], "shear_modulus_bounds_GPa": [16.5, 21.7], "universal_anisotropy_index": 1.6, "bulk_over_shear_modulus": 2.03, "young_moduli_along_x_y_z_GPa": [31.4, 31.4, 23.0], "linear_compressibilities_along_x_y_z_per_TPa": [9.58, 9.58, 6.62], "longitudinal_sound_speed_km_per_s": 4.71, "transverse_sound_speed_km_per_s": 2.57, "mean_sound_speed_km_per_s": 2.86, "debye_temperature_K": 295, "minimum_lattice_thermal_conductivity_W_per_m_K": 0.66}, "structure": {"cell": {"a": 5.716, "c": 10.312}, "sites": [["Mg", "2a", 0, 0, 0], ["In", "2b", 0, 0, 0.5], ["Al", "2c", 0, 0.5, 0.25], ["S", "8g", 0.2371, 0.2599, 0.1368]], "relaxed_in": "r²SCAN", "starting_structure": "a calculated one, made by putting other elements into a structure from the Materials Project or the Crystallography Open Database and relaxing it with the learned potential PET-OMat"}, "ground_state": {"method": "r²SCAN", "program": "dft", "energy_above_hull_meV_per_atom": 15, "magnetic_order": "none"}, "run_times": {"this_property": ["r²SCAN relaxation in a fixed cell for the elastic constants, 4 runs (7 atoms, 5×5×5 k-mesh): from 13 s (4 steps) to 20 s (5 steps) on 16 vCPUs (AMD EPYC), summing to 61 s.", "r²SCAN relaxation in a fixed cell for the elastic constants (7 atoms, 5×5×5 k-mesh, 2 steps): 11 s on 4 vCPUs (AMD EPYC).", "Together these used 17 vCPU-minutes."]}}